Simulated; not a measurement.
{"formula": "LiTlO", "space_group": "Pmmn", "property": "relaxed structure and formation energy", "method": {"name": "r²SCAN+rVV10", "program": "our DFT code", "known_error": "On layered crystals in our tests, it missed measured formation enthalpies by 0.08 eV per atom and volumes by 1.9% on average. Its competing phases and elements may have used any of our builds. Put on one zero, their energies agreed within 0.13 meV per atom in nine of ten, but about one magnetic run in fifty ended in another state."}, "notes": ["A learned potential took the relaxation's first steps, and DFT finished it. No distortion of lower symmetry was looked for, except any that an order of spins or orbitals brings, so the crystal may be unstable against one.", "The values with spin–orbit coupling rest on a further run, with no atom moved. All the others leave it out. In our tests on six compounds, our DFT code and VASP differed by 0.01 eV per atom on average in the coupling's effect on the formation energy.", "The hull is built from a list of measured and predicted phases of these elements, in the same method. Most of those were relaxed by a learned potential and then loosely by DFT, which in a few left the potential's cell as it was.", "Without spin–orbit coupling, which lowers free atoms of Tl, Pb, Bi and Po, the cohesive energy is too high.", "The formation energy is relative to bcc Li, hcp Tl and O₂ molecules."], "caution": "Some of these results are doubtful; see the notes after them.", "structure": {"origin_choice": 2, "cell": {"a": 3.31, "b": 3.521, "c": 8.375}, "sites": [["Li", "2a", 0.25, 0.25, 0.0258], ["Tl", "2a", 0.25, 0.25, 0.6812], ["O", "2b", 0.25, 0.75, 0.1155]], "relaxed_in": "r²SCAN+rVV10", "before_relaxation": {"source": "a calculated one from the Open Quantum Materials Database", "space_group": "Pmmn", "origin_choice": 2, "cell": {"a": 3.347, "b": 3.584, "c": 8.316}, "sites": [["Li", "2a", 0.25, 0.25, 0.0264], ["Tl", "2a", 0.25, 0.25, 0.6765], ["O", "2b", 0.25, 0.75, 0.1175]]}}, "values": {"formation_energy_eV_per_atom": -1.322, "energy_above_hull_meV_per_atom": 20, "cohesive_energy_eV_per_atom": 3.6, "band_gap_eV": 0.9, "gap_is_direct": false, "least_direct_gap_eV": 1.15, "density_g_per_cm3": 7.74, "volume_Å3_per_atom": 16.27, "magnetic_order": "none", "formation_energy_with_spin_orbit_eV_per_atom": -1.29, "band_gap_with_spin_orbit_eV": 0.89, "least_direct_gap_with_spin_orbit_eV": 1.13, "dimensions_of_bonding": 2, "is_polar": false, "nearest_neighbours_Å": {"Li–O": 1.91, "Tl–O": 2.37}, "neighbours": {"Li": "4 O (2 at 1.91 and 2 at 2.03 Å) [LiO₄ tetrahedron, angles 103 to 134°]", "Tl": "2 O at 2.37 Å (88° apart)", "O": "4 Li (2 at 1.91 and 2 at 2.03 Å) and 2 Tl at 2.37 Å"}, "shortest_distances_of_other_pairs_Å": {"Li–Li": 2.45, "Li–Tl": 2.89, "Tl–Tl": 3.31}, "lowest_mixture_of_other_formulas": [{"formula": "Li2O", "space_group": "Fm-3m", "share_of_atoms": 0.5, "formation_energy_eV_per_atom": -2.005, "structure_is_from": "the Materials Project"}, {"formula": "Tl2O", "space_group": "R-3m", "share_of_atoms": 0.5, "formation_energy_eV_per_atom": -0.68, "structure_is_from": "the Materials Project"}], "energy_above_that_mixture_meV_per_atom": 20}, "notes_on_the_results": {"notes": ["Through its 4 O, Li shares edges with 4 Li, and corners with 4 Li (Li–O–Li 109 to 134°). That count leaves out Tl.", "The strongest bonds, judged by their lengths, form layers, and the shortest contact between those is Tl–Tl at 3.88 Å.", "Learned potentials relaxed some other structures of this formula and put them higher, and DFT didn't calculate them. The nearest are in space groups C2/m and P6_3mc, and are estimated to lie about 60 and 105 meV per atom higher.", "The relaxed crystal is itself among the listed phases, one from OQMD.", "No moments survive from a start with parallel spins.", "The band gap is indirect, from Γ to a point near k = (0, 0.43, 0). The least direct gap lies at a point near k = (0, 0.41, 0). Here k is in the reciprocal axes of the conventional cell.", "At its size, the gap in r²SCAN+rVV10 is typically 20 to 40% too narrow, by our tests, and can be under half the real one."]}, "run_times": {"relaxation_and_ground_state": ["The learned potential PET-MAD, first guess at the structure, which DFT may not use (6 atoms): 12 s on 4 vCPUs (AMD EPYC).", "Our DFT code, r²SCAN+rVV10 single point, 2 runs (6 atoms): 8 s (60 k-points) and 19 s (100 k-points, spin-polarised) on 4 vCPUs (Intel Xeon).", "Our DFT code, r²SCAN+rVV10 relaxation, 2 runs (6 atoms): 13 s (100 k-points, 9 steps) and 19 s (192 k-points, 7 steps) on 4 vCPUs (Intel Xeon).", "Our DFT code, r²SCAN+rVV10 relaxation (6 atoms, 384 k-points, 5 steps): 9 s on 16 vCPUs (Intel Xeon).", "Our DFT code, r²SCAN+rVV10 single point with band energies, 3 runs (6 atoms, 100 k-points): from 5 s (bands at 16 k-points) to 18 s (bands at 142 k-points) on 4 vCPUs (Intel Xeon), summing to 29 s.", "Our DFT code, r²SCAN+rVV10+SOC single point with band energies (6 atoms, 60 k-points, bands at 16 k-points): 16 s on 4 vCPUs (Intel Xeon).", "Together these used 10 vCPU-minutes."]}}